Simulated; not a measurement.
{"formula": "Y3Co7B2", "space_group": "R-3m", "property": "altermagnetism and spin splitting", "method": {"name": "r²SCAN", "program": "dft", "known_error": "Its classing of a given order agreed with a second analysis for all 137 antiferromagnets in our tests, so it is as sure as the calculated order and structure."}, "notes": ["The remaining notes are on the crystal's structure and ground state.", "r²SCAN puts the magnetic metals Cr, Fe and Co too low in energy beside many of their compounds, so one that has been made can seem unstable, most of all where that element is among its competing phases.", "r²SCAN can give a metal moments that are too large, or that the real one lacks, and can choose the wrong order."], "structure": {"cell": {"a": 5.076, "c": 21.321}, "sites": [["Y", "3a", 0, 0, 0], ["Y", "6c", 0, 0, 0.1451], ["Co", "3b", 0, 0, 0.5], ["Co", "18h", 0.1641, 0.8359, 0.4019], ["B", "6c", 0, 0, 0.33]], "relaxed_in": "r²SCAN", "starting_structure": "a calculated one from the Alexandria database"}, "values": {"is_altermagnet": false, "largest_spin_moment_within_a_sphere_μB": 1.67}, "ground_state": {"method": "r²SCAN", "program": "dft", "energy_above_hull_meV_per_atom": 76, "magnetic_order": "antiferromagnetic"}, "notes_on_the_results": {"notes": ["In the calculated order, spins are parallel out to 2.58 Å, and opposed in all of the Co2–Co2 pairs at 2.92 Å and in all at 3.87 Å. An element's sites are numbered as they come in the structure. The real crystal's pattern can be another.", "It isn't an altermagnet, since a translation takes one spin's atoms to the other's, which makes the two spins' bands the same at every k-point. None of the orders that were searched is one."]}}